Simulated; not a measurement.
{"formula": "La3NiAlS7", "space_group": "P6_3", "property": "magnetic ground state among collinear orders", "method": {"name": "r²SCAN", "program": "dft", "known_error": "On insulators without a U in our tests, it told rightly whether a magnet has a net moment or is an antiferromagnet in 124 of 135, missed measured ordered moments by 0.4 μB on average, and gave an order to 9 of 22 that really have none."}, "notes": ["The moments are spins alone, and a site's is that within a sphere whose radius is about 0.4 of its atom's shortest bond."], "caution": "Some of these results are doubtful; see the notes after them.", "structure": {"cell": {"a": 10.096, "c": 6.191}, "sites": [["La", "6c", 0.1471, 0.3744, 0], ["Ni", "2a", 0, 0, 0.3124], ["Al", "2b", "1/3", "2/3", 0.4237], ["S", "2b", "1/3", "2/3", 0.7827], ["S", "6c", 0.0893, 0.2223, 0.573], ["S", "6c", 0.0988, 0.5765, 0.2808]], "relaxed_in": "r²SCAN", "starting_structure": "a calculated one from the Materials Project"}, "values": {"magnetic_order": "antiferromagnetic", "kind_of_order_is_decided_in_this_method": true, "net_moment_μB_per_formula_unit": 0.0, "site_moments_μB": {"Ni": [1.4, -1.4]}, "list_of_orders": [{"order": "the ground state's order (spins opposed in all of the Ni–Ni pairs at 3.10 Å and none at 10.10 Å)", "energy_meV_per_magnetic_atom": -28}, {"order": "spins opposed in all of the Ni–Ni pairs at 3.10 Å and 2/3 at 10.10 Å", "energy_meV_per_magnetic_atom": -27}, {"order": "spins opposed in half of the Ni–Ni pairs at 3.10 Å and none at 10.10 Å", "energy_meV_per_magnetic_atom": -13.9}, {"order": "spins opposed in half of the Ni–Ni pairs at 3.10 Å and 2/3 at 10.10 Å", "energy_meV_per_magnetic_atom": -13.8}, {"order": "parallel spins", "energy_meV_per_magnetic_atom": 0}]}, "ground_state": {"method": "r²SCAN", "program": "dft", "energy_above_hull_meV_per_atom": 0}, "notes_on_the_results": {"notes": ["By their coarse meshes of k-points, the list's energies can be several meV off.", "The crystal's relaxation moved far from the starting structure.", "Spins are opposed in all of the Ni–Ni pairs at 3.10 Å. The spins form alternating (001) layers, 3.1 Å apart.", "This is the lowest state found from seven collinear starts. The list's distances and energies, per Ni, are from rougher runs with fewer k-points, on the structure relaxed from parallel spins. With the full k-points, and relaxed only where that promised a gain, this state lies 28 meV per Ni below parallel spins. The list leaves out further states, from −0.8 up.", "Without a U, the gap in r²SCAN of a compound with moments on an open d shell can be several times too narrow."]}}